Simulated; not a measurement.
{"formula": "C14H20O4", "space_group": "P-1", "property": "band gap", "method": {"name": "HSE06, without phonons or spin–orbit coupling, but for the values that name the coupling", "program": "dft", "known_error": "In our tests on crystals of molecules or rare-gas atoms, HSE06's gap was 2 to 4.6 eV narrower than our G₀W₀'s and 3.8 narrower than one measured band gap, though 0.3 above one edge of absorption."}, "notes": ["Coordinates of k are in the reciprocal axes of the conventional cell."], "structure": {"cell": {"a": 6.252, "b": 6.316, "c": 16.377, "alpha": 92.85, "beta": 96.32, "gamma": 118.29}, "sites": [["C", "2i", 0.005, 0.0577, 0.3699], ["C", "2i", 0.033, 0.9515, 0.7246], ["C", "2i", 0.0959, 0.2962, 0.1135], ["C", "2i", 0.1018, 0.8854, 0.3955], ["C", "2i", 0.1641, 0.1035, 0.1462], ["C", "2i", 0.1904, 0.3164, 0.4076], ["C", "2i", 0.2119, 0.1239, 0.2425], ["C", "2i", 0.3071, 0.9496, 0.2697], ["C", "2i", 0.3385, 0.4981, 0.096], ["C", "2i", 0.3462, 0.9609, 0.3641], ["C", "2i", 0.3996, 0.3817, 0.282], ["C", "2i", 0.4012, 0.1701, 0.1097], ["C", "2i", 0.4358, 0.3914, 0.3766], ["C", "2i", 0.4676, 0.7808, 0.5978], ["H", "2i", 0.0052, 0.1696, 0.9397], ["H", "2i", 0.032, 0.3006, 0.6305], ["H", "2i", 0.0194, 0.3627, 0.1588], ["H", "2i", 0.1058, 0.8302, 0.7421], ["H", "2i", 0.1212, 0.4408, 0.3906], ["H", "2i", 0.1261, 0.8893, 0.463], ["H", "2i", 0.168, 0.1337, 0.7532], ["H", "2i", 0.1713, 0.9972, 0.6083], ["H", "2i", 0.1728, 0.766, 0.2418], ["H", "2i", 0.238, 0.8711, 0.9466], ["H", "2i", 0.2164, 0.3278, 0.4752], ["H", "2i", 0.3161, 0.5718, 0.0392], ["H", "2i", 0.2903, 0.7257, 0.6188], ["H", "2i", 0.3366, 0.5105, 0.2649], ["H", "2i", 0.4356, 0.6449, 0.146], ["H", "2i", 0.4159, 0.837, 0.3815], ["H", "2i", 0.4368, 0.7719, 0.5301], ["H", "2i", 0.4236, 0.5609, 0.7402], ["H", "2i", 0.4313, 0.423, 0.5969], ["H", "2i", 0.4792, 0.9952, 0.2464], ["O", "2i", 0.0139, 0.1356, 0.8815], ["O", "2i", 0.0715, 0.7974, 0.961], ["O", "2i", 0.4935, 0.3879, 0.0842], ["O", "2i", 0.5018, 0.9557, 0.8981]], "relaxed_in": "r²SCAN+rVV10", "starting_structure": "a measured one from the Crystallography Open Database"}, "values": {"band_gap_eV": 5.93, "gap_type": "direct", "valence_top_at": "Γ", "conduction_bottom_at": "Γ", "least_direct_gap_eV": 5.93, "band_gap_with_spin_orbit_eV": 5.93}, "ground_state": {"method": "r²SCAN+rVV10", "program": "dft", "energy_above_hull_meV_per_atom": 126, "band_gap_eV": 4.62, "magnetic_order": "none"}, "notes_on_the_results": {"notes": ["The valence bands are as high at the zone-boundary point k = (0, 0, 0.5), to within 0.01 eV.", "Spin–orbit coupling doesn't change the gap in r²SCAN on this structure, and so is taken not to change HSE06's."]}, "run_times": {"this_property": ["HSE06 single point with band energies (76 atoms, 12 k-points, bands at 6 k-points): 28 s on 16 vCPUs (AMD EPYC).", "r²SCAN single point, 2 runs (76 atoms): 10 s (24 k-points) and 21 s (72 k-points) on 16 vCPUs (AMD EPYC).", "r²SCAN single point with band energies, 2 runs (76 atoms, 24 k-points): 13 s (bands at 14 k-points) and 14 s (bands at 74 k-points) on 16 vCPUs (AMD EPYC).", "r²SCAN+SOC single point with band energies (76 atoms, 24 k-points, with a search for the band edges over many further k-points): 50 s on 16 vCPUs (Intel Xeon).", "Together these used 36 vCPU-minutes.", "Of these, the runs added for a study of the band edges with spin–orbit coupling (methods run: r²SCAN, r²SCAN+SOC) used 29 vCPU-minutes.", "A calculation may also rest on runs that weren't added for it."]}}